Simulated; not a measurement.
{"formula": "K3EuV2O8", "space_group": "P2_1/m", "property": "electric field gradients and quadrupole couplings", "method": {"name": "r²SCAN", "program": "dft", "known_error": "In our tests on 74 crystals, none a known magnet or with a U, 83 quadrupole couplings lay typically 10% from the measured ones, but small ones can be far off, and in four salts with nearly degenerate d orbitals Fe's Mössbauer splittings were mostly 1.6 to 3 times too large."}, "notes": ["The gradients are for atoms at rest. Vzz is the tensor's principal value of largest size. A coupling is the size of eQVzz/h, for the isotope's tabulated quadrupole moment Q (Stone, IAEA, INDC(NDS)-0833, 2021). A site's number counts its element's sites in the structure's order.", "Spin–orbit coupling is left out, which can move the gradients at and beside Eu. In our tests it moved some heavy elements' by next to nothing, and Bi's in Bi₂Se₃ by over half.", "The gradients are those of the magnetic state, whose order, uneven filling of the orbitals or slight distortion can give a site a gradient or an asymmetry that the structure's symmetry forbids. Where it makes a site's atoms differ, the largest is given. An NQR line leaves out the hyperfine field of that order, which would split it.", "The remaining notes are on the crystal's structure and ground state.", "r²SCAN puts Eu's filled 4f levels too high, which narrows the gap of a compound of divalent Eu or closes it, and its volume can be 5% too small. It also binds trivalent Eu too weakly, by about 0.6 eV for each Eu atom beyond its usual error, in our test against measurement.", "Beside the open 4f shell of trivalent Ce, Eu or Yb, the gap in r²SCAN usually opens at the 4f levels, and was 4 to 8 times too narrow in our tests on five oxides.", "r²SCAN can choose the wrong magnetic order, or give one to a crystal that really has none."], "caution": "Some of these results are doubtful; see the notes after them.", "structure": {"cell": {"a": 7.498, "b": 5.94, "c": 9.831, "beta": 90.68}, "sites": [["K", "2e", 0.0027, 0.25, 0.192], ["K", "2e", 0.313, 0.25, 0.9198], ["K", "2e", 0.8638, 0.25, 0.5825], ["Eu", "2e", 0.5082, 0.25, 0.2874], ["V", "2e", 0.312, 0.25, 0.5753], ["V", "2e", 0.7405, 0.25, 0.9097], ["O", "2e", 0.2031, 0.25, 0.4222], ["O", "2e", 0.5296, 0.25, 0.5327], ["O", "2e", 0.6669, 0.25, 0.0747], ["O", "2e", 0.9635, 0.25, 0.9071], ["O", "4f", 0.2607, 0.0138, 0.6684], ["O", "4f", 0.3375, 0.5128, 0.1725]], "relaxed_in": "r²SCAN", "starting_structure": "a calculated one from the Materials Project"}, "values": {"sites": {"K1": {"Vzz_1e21_V_per_m2": -2.18, "asymmetry": 0.61, "isotope": "39K", "quadrupole_coupling_size_MHz": 3.17, "highest_NQR_line_MHz": 1.68}, "K2": {"Vzz_1e21_V_per_m2": -1.32, "asymmetry": 0.8, "isotope": "39K", "quadrupole_coupling_size_MHz": 1.93, "highest_NQR_line_MHz": 1.06}, "K3": {"Vzz_1e21_V_per_m2": -1.71, "asymmetry": 0.03, "isotope": "39K", "quadrupole_coupling_size_MHz": 2.49, "highest_NQR_line_MHz": 1.25}, "Eu": {"Vzz_1e21_V_per_m2": null}, "V1": {"Vzz_1e21_V_per_m2": 2.47, "asymmetry": 0.49, "Vzz_axis": "at 34° to its shortest bond (to O)", "isotope": "51V", "quadrupole_coupling_size_MHz": 3.11, "highest_NQR_line_MHz": 0.65}, "V2": {"Vzz_1e21_V_per_m2": -0.99, "asymmetry": 0.13, "Vzz_axis": "at 15° to its shortest bond (to O)", "isotope": "51V", "quadrupole_coupling_size_MHz": 1.25, "highest_NQR_line_MHz": 0.267}, "O1": {"Vzz_1e21_V_per_m2": 1.43, "asymmetry": 0.84, "isotope": "17O", "quadrupole_coupling_size_MHz": 0.888, "highest_NQR_line_MHz": 0.241}, "O2": {"Vzz_1e21_V_per_m2": 1.39, "asymmetry": 0.29, "isotope": "17O", "quadrupole_coupling_size_MHz": 0.861, "highest_NQR_line_MHz": 0.254}, "O3": {"Vzz_1e21_V_per_m2": 1.9, "asymmetry": 0.5, "isotope": "17O", "quadrupole_coupling_size_MHz": 1.17, "highest_NQR_line_MHz": 0.337}, "O4": {"Vzz_1e21_V_per_m2": 0.48, "asymmetry": 0.34, "isotope": "17O", "quadrupole_coupling_size_MHz": 0.3, "highest_NQR_line_MHz": 0.088}, "O5": {"Vzz_1e21_V_per_m2": -1.63, "asymmetry": 0.45, "isotope": "17O", "quadrupole_coupling_size_MHz": 1.01, "highest_NQR_line_MHz": 0.293}, "O6": {"Vzz_1e21_V_per_m2": 1.92, "asymmetry": 0.77, "isotope": "17O", "quadrupole_coupling_size_MHz": 1.19, "highest_NQR_line_MHz": 0.326}}}, "ground_state": {"method": "r²SCAN", "program": "dft", "energy_above_hull_meV_per_atom": 0, "magnetic_order": "ferromagnetic", "kind_of_order_is_decided_in_this_method": false}, "notes_on_the_results": {"notes": ["In 10²¹ V/m², Vzz comes out as −16.4 (asymmetry 0.16) at Eu. That isn't given as a value, since the f shell isn't half full, and this calculation can't be relied on for which of its orbitals are filled.", "By Löwdin's projections, V1's d orbitals hold 3.33 electrons, and dxy + dx²−y² − (dxz + dyz)/2 − dz² is +0.01, with z along the axis of Vzz; V2's d orbitals hold 3.34 electrons, and dxy + dx²−y² − (dxz + dyz)/2 − dz² is −0.08, with z along the axis of Vzz. These counts move charge from anions to cations, so they compare only between sites with like neighbours, and to about 0.03 electron. A positive imbalance makes Vzz more positive, but uneven p orbitals, which aren't counted, often outweigh it.", "Where the asymmetry is near 1, Vzz's sign and axis say little.", "The remaining notes are on the crystal's structure and ground state.", "Learned potentials relaxed some other structures of this formula and put them higher, and DFT didn't calculate them, so one may still be lower.", "Its Eu has a moment of about 6 μB, which marks it as trivalent, or nearly so. The real trivalent ion has no moment in its ground state, since its orbital moment, which is left out here, cancels its spin. r²SCAN also puts its one empty majority-spin 4f level at or just above the Fermi level, which closes any real gap or makes it far too narrow.", "The magnetic order is undecided, since the lowest states are too close to rank with confidence.", "The gap depends on the order: in r²SCAN and on the same k-points, another state, with opposed spins and no net moment, has a gap that is 0.09 eV wider."]}, "run_times": {"this_property": ["r²SCAN single point with electric field gradients (28 atoms, 90 k-points, spin-polarised): 1.7 min on 16 vCPUs (AMD EPYC).", "r²SCAN single point (28 atoms, 90 k-points, spin-polarised): 2.2 min on 16 vCPUs (AMD EPYC).", "Together these used 63 vCPU-minutes."]}}